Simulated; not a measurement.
{"film": "amorphous Ga₂O₃", "defect": "one H in an oxygen vacancy", "method": "Plane-wave PAW DFT in VASP 6.6.1, with the potentials In_d, Ga_d_GW, Zn, O and H, at 450 eV, in a periodic amorphous cell of about 72 metal atoms, made self-consistent at the one k-point (¼, ¼, ¼). Each run begins with a rough one in PBEsol, which in a charged cell gives a BRMIX warning, as it starts from neutral atoms. Every run is a single point at a structure that r²SCAN relaxed in our DFT code, in a cell that a learned potential had quenched. A defect's structure is a minimum from a search about one site. It needn't be the lowest there, nor its charge the stable one. The cell has one defect for about 100 O, and a uniform background cancels any charge. Its O are matched to the perfect film's by the least movement, which also names any vacant site, and a distance from the defect is from the nearest of that site and its H. r²SCAN and LAK are meta-GGAs, and HSE06 is a screened hybrid. A hyperfine coupling, as ESR or ENDOR sees it, is between the cell's one unpaired electron and a nucleus, with the atoms at rest, scalar relativity and no spin–orbit coupling. It has an isotropic (Fermi contact) part and a dipolar one, and its principal values include both. The core's polarisation is included for O, and left out for the metals. The nuclear g-factors are 5.586 for ¹H, −0.758 for ¹⁷O, 1.231 for ¹¹⁵In, 1.344 for ⁶⁹Ga and 0.350 for ⁶⁷Zn, from PySCF's table. An atom's spin is that within its own sphere, so the atoms' spins add up to less than one, and H's small sphere holds only about 37% of a neutral H atom's. The spread is the share of the atoms over which the spin lies, by the participation ratio of their spins' sizes. The pattern's standard deviation is that in field of all the ESR lines together, resolved splittings included, from the couplings of all the cell's In, Ga and H, taken as those isotopes, over all directions, at a g of 2 and in a much greater field. It isn't one line's width, and where one nucleus gives most of it, ESR may see separate lines. In, Ga and Zn count as bonded to O within 2.65, 2.35 and 2.5 Å, and to H within 2.45, 2.2 and 2.25, and H to O within 1.3.", "film's_making": "The film is modelled by 8 cubic, periodic and stoichiometric cells of 180 atoms, with no surface and no hydrogen of their own. A learned potential cooled each from a melt, at 10 K/ps from 1,900 to 700 K, at no pressure. r²SCAN relaxed the cells to zero pressure, though a cube keeps a shear stress of about 1 GPa, and aged them: it put a vacancy (neutral, and +2) or a proton at each O, or a hydride beside each metal atom, relaxed, undid that and relaxed again, and kept any form that was over 0.04 eV lower with no O–O or metal–metal bond. A wider search can still find lower ones. A sputtered or ALD film isn't made so, and its structure may differ.", "known_errors": "Such a form is almost never the stable one, and many sites have none. Of about 2,100, 99% lay over the mean of the two neighbouring charges in HSE06, and a neutral H atom by 1.7 to 3.2 eV. In eight small radicals in r²SCAN, each element's largest principal values were on average within 3% of those of PySCF with all electrons. In another, whose spin lies in a p orbital of O, r²SCAN's isotropic part there was 50% too large, and HSE06's 4%. At a Zn with spin in its d shell, the core's term that is left out can exceed the isotropic coupling. In six defects' cells in r²SCAN, four k-points moved the largest isotropic coupling by at most 3%, though in three the gap closed, so a larger cell, which wasn't tried, might not hold the electron so. LAK's and HSE06's values are at r²SCAN's structure, and would differ at their own. No second code has repeated a film.", "lab_check": "Against the largest principal values at ten nuclei, of interstitial Zn in ZnSe, H in CaF₂, muonium in MgO and the radicals ZnH, GaO and InO, HSE06's median miss was 5%, with eight within 30%, which passes our bars of 15% and three quarters. r²SCAN's was 5%, and LAK's 6%. But the only Ga and In among them, in GaO and InO, were 46 and 68% too small in HSE06, 30 and 44% in r²SCAN, and 10 and 12% in LAK. We found no measured coupling of a vacancy, or in a film.", "series": "Hyperfine couplings: single H atoms in oxygen vacancies in amorphous Ga₂O₃", "cell": {"name": "cell 5, site 136", "atoms_with_no_defect": "Ga72 O108", "side_Å": 12.87, "film's_density_g/cm³": 5.26}, "charge": "0", "hydrogen_is": "H on metal", "metals_about_the_vacant_site_in_the_perfect_film": "Ga3", "atoms_within_4_Å_of_the_defect_or_described_below,_by_their_numbers_in_this_cell,_xyz_in_Å": "the vacant site: 0.36 0.43 -0.15; H 179: 0.00 0.00 0.00; Ga 36: 1.61 -0.51 -0.31; Ga 58: -1.53 -0.53 -0.48; Ga 60: 1.08 2.34 -0.31; O 150: -0.58 -1.68 -1.82; O 156: -2.35 0.61 0.91; O 170: -0.65 2.92 0.01; O 172: 1.32 -2.35 0.03; O 74: 0.26 2.07 -2.46; O 100: 2.37 -0.31 -2.05; O 104: -2.23 -1.82 0.66; O 144: 3.20 -0.08 0.58; O 84: -2.34 0.28 -1.97; O 103: 1.89 2.58 1.45; Ga 45: -1.97 2.32 1.19; Ga 16: -1.12 1.09 -3.16; O 177: 0.71 -1.10 3.18; O 122: 2.63 2.76 -1.31; Ga 55: 0.43 -3.17 -1.42; Ga 12: -2.72 -0.78 2.19; Ga 33: 3.27 1.39 1.75; Ga 26: 3.29 1.27 -2.18; Ga 5: 2.62 4.41 2.03", "electrons": "one more than O²⁻, OH⁻, H⁻ and H₂ need", "spin's_spread": {"r²SCAN": 0.048, "LAK": 0.048, "HSE06": 0.045}, "atom_with_the_most_spin_in_its_sphere": {"r²SCAN": "Ga 60", "LAK": "Ga 60", "HSE06": "Ga 60"}, "nuclei,_which_are_any_H_and_the_atoms_with_the_most_spin_or_contact_density": [{"nucleus": "¹H of atom 179", "neighbours_(and_how_many_O_each_metal_has)": "Ga at 1.69 Å (4 O), Ga at 1.72 Å (3 O); nearest O at 2.54 and 2.59 Å", "spin_in_s,_p_and_d": {"r²SCAN": "0.027 0.005 0.000", "LAK": "0.024 0.005 0.000", "HSE06": "0.026 0.005 0.000"}, "isotropic_coupling_MHz": {"r²SCAN": 108, "LAK": 97, "HSE06": 101}, "principal_values_MHz": {"r²SCAN": [96, 99, 130], "LAK": [84, 87, 120], "HSE06": [88, 92, 125]}}, {"nucleus": "⁶⁹Ga of atom 60", "neighbours": "O at 1.85, 1.89, 1.95 and 2.32 Å; nearest metal Ga at 2.89 Å", "from_the_defect_Å": 2.04, "in_the_perfect_film": "O at 1.83, 1.91, 1.92, 2.03 and 2.16 Å; nearest metal Ga at 3.13 Å", "moved_from_there_Å": 0.22, "spin_in_s,_p_and_d": {"r²SCAN": "0.092 0.082 0.013", "LAK": "0.094 0.084 0.012", "HSE06": "0.095 0.085 0.014"}, "isotropic_coupling_MHz": {"r²SCAN": 1823, "LAK": 1857, "HSE06": 1845}, "principal_values_MHz": {"r²SCAN": [1766, 1770, 1932], "LAK": [1794, 1799, 1979], "HSE06": [1786, 1790, 1960]}}, {"nucleus": "⁶⁹Ga of atom 58", "neighbours": "O at 1.86, 1.87, 1.97 and 2.01 Å; H at 1.69 Å; nearest metal Ga at 2.94 Å", "from_the_defect_Å": 1.69, "in_the_perfect_film": "O at 1.89, 1.89, 1.91, 1.96 and 2.02 Å; nearest metal Ga at 2.94 Å", "moved_from_there_Å": 0.24, "spin_in_s,_p_and_d": {"r²SCAN": "0.040 0.044 0.008", "LAK": "0.039 0.044 0.007", "HSE06": "0.039 0.044 0.008"}, "isotropic_coupling_MHz": {"r²SCAN": 788, "LAK": 747, "HSE06": 750}, "principal_values_MHz": {"r²SCAN": [758, 760, 846], "LAK": [716, 718, 807], "HSE06": [719, 721, 808]}}, {"nucleus": "⁶⁹Ga of atom 36", "neighbours": "O at 1.87, 1.90 and 1.90 Å; H at 1.72 Å; nearest metal Ga at 2.89 Å", "from_the_defect_Å": 1.57, "in_the_perfect_film": "O at 1.83, 1.84, 1.86 and 1.88 Å; nearest metal Ga at 3.00 Å", "moved_from_there_Å": 0.28, "spin_in_s,_p_and_d": {"r²SCAN": "0.030 0.029 0.014", "LAK": "0.028 0.029 0.015", "HSE06": "0.030 0.031 0.016"}, "isotropic_coupling_MHz": {"r²SCAN": 597, "LAK": 548, "HSE06": 587}, "principal_values_MHz": {"r²SCAN": [568, 570, 653], "LAK": [517, 519, 610], "HSE06": [556, 558, 645]}}, {"nucleus": "¹⁷O of atom 103", "neighbours_(and_how_many_O_each_metal_has)": "Ga at 1.84 Å (4 O), Ga at 1.95 Å (4 O), Ga at 2.06 Å (5 O)", "from_the_defect_Å": 3.09, "in_the_perfect_film": "Ga at 1.84 Å (4 O), Ga at 1.99 Å (4 O), Ga at 2.03 Å (5 O)", "moved_from_there_Å": 0.13, "spin_in_s,_p_and_d": {"r²SCAN": "0.006 0.038 0.000", "LAK": "0.006 0.040 0.000", "HSE06": "0.006 0.037 0.000"}, "isotropic_coupling_MHz": {"r²SCAN": -54.6, "LAK": -55.8, "HSE06": -53.1}, "principal_values_MHz": {"r²SCAN": [-46.6, -46.9, -70.3], "LAK": [-47.9, -48.1, -71.3], "HSE06": [-45.0, -45.4, -69.0]}}, {"nucleus": "¹⁷O of atom 122", "neighbours_(and_how_many_O_each_metal_has)": "Ga at 1.85 Å (4 O), Ga at 1.89 Å (4 O), Ga at 1.96 Å (5 O)", "from_the_defect_Å": 3.46, "in_the_perfect_film": "Ga at 1.85 Å (4 O), Ga at 1.91 Å (5 O), Ga at 2.00 Å (5 O)", "moved_from_there_Å": 0.17, "spin_in_s,_p_and_d": {"r²SCAN": "0.006 0.036 0.000", "LAK": "0.006 0.037 0.000", "HSE06": "0.006 0.035 0.000"}, "isotropic_coupling_MHz": {"r²SCAN": -57.6, "LAK": -57.4, "HSE06": -57.8}, "principal_values_MHz": {"r²SCAN": [-50.1, -50.3, -72.5], "LAK": [-49.9, -50.2, -72.1], "HSE06": [-50.2, -50.4, -72.8]}}, {"nucleus": "⁶⁹Ga of atom 5", "neighbours": "O at 1.83, 1.83, 1.91, 2.06 and 2.12 Å; nearest metal Ga at 3.11 Å", "from_the_defect_Å": 5.07, "in_the_perfect_film": "O at 1.82, 1.83, 1.89 and 1.99 Å; nearest metal Ga at 3.04 Å", "moved_from_there_Å": 0.2, "spin_in_s,_p_and_d": {"r²SCAN": "0.004 0.003 0.001", "LAK": "0.004 0.003 0.001", "HSE06": "0.004 0.003 0.001"}, "isotropic_coupling_MHz": {"r²SCAN": 85.7, "LAK": 75.2, "HSE06": 68.1}, "principal_values_MHz": {"r²SCAN": [83.4, 83.7, 90.1], "LAK": [72.6, 72.8, 80.1], "HSE06": [65.9, 66.1, 72.4]}}], "ESR_pattern's_standard_deviation_mT": {"whole": {"r²SCAN": 83.2, "LAK": 83.2, "HSE06": 83.2}, "without_the_nucleus_that_adds_most": {"r²SCAN": 40.2, "LAK": 37.6, "HSE06": 38.5}}, "run_times": ["r²SCAN single point with spin, and hyperfine couplings, in VASP (180 atoms): 1,388 s on 16 vCPUs (Intel Xeon).", "LAK single point with spin, and hyperfine couplings, in VASP (180 atoms): 2,650 s on 16 vCPUs (AMD EPYC).", "HSE06 single point with spin, and hyperfine couplings, in VASP (180 atoms): 2,858 s on 32 vCPUs (AMD EPYC)."]}